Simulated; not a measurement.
{"formula": "La6US12", "space_group": "R-3", "property": "effective masses", "method": {"name": "r²SCAN+rVV10 without spin–orbit coupling or phonons, as the bare bands' conductivity masses, averaged over each edge's carriers at 300 K", "program": "The DFT code and BoltzTraP2 26.3.1"}, "notes": ["A carrier's mass is the harmonic mean over directions.", "The distance to the next band is the least at one k-point, among the states within 0.1 eV of the edge.", "A density-of-states mass gives the effective density of states at 300 K, and can lie under the conductivity mass where a band isn't parabolic.", "Values are capped at 50 mₑ. A heavier mass is only rough, and the interpolation's noise can make it far too light.", "In reality an actinide's 5f bands are much changed by spin–orbit coupling and by correlation, which are left out, so the figures for any edge that is made of them are only a rough guide.", "Coordinates of k are in the reciprocal axes of the conventional cell.", "The remaining notes are on the crystal's structure and ground state.", "With spin–orbit coupling a gap in r²SCAN+rVV10 is usually too narrow, so it needn't be nearer the real one than the gap without."], "caution": "Some of these results are doubtful; see the notes after them.", "structure": {"cell": {"a": 12.327, "c": 11.819}, "sites": [["La", "18f", 0.0466, 0.266, 0.6384], ["U", "3a", 0, 0, 0], ["S", "18f", 0.0338, 0.2212, 0.3985], ["S", "18f", 0.0531, 0.1958, 0.8847]], "relaxed_in": "r²SCAN+rVV10", "starting_structure": "a calculated one from the Alexandria database"}, "values": {"electron_mass_mₑ": "over 50", "electron_masses_by_direction_mₑ": {"in the ab plane": "over 50", "along c": "over 50"}, "electron_density_of_states_mass_mₑ": 21, "effective_density_of_conduction_states_at_300_K_per_cm3": 2.4e+21, "conduction_bottom_at": "zone-boundary point k = (0, 1, 0.5)", "distance_to_the_next_conduction_band_eV": 0.33, "hole_mass_mₑ": 4.9, "hole_masses_by_direction_mₑ": {"in the ab plane": 3.6, "along c": 14}, "hole_density_of_states_mass_mₑ": 11, "effective_density_of_valence_states_at_300_K_per_cm3": 9.8e+20, "valence_top_at": "near k = (0.08, 0.38, 0.27)", "distance_to_the_next_valence_band_eV": 0.01}, "ground_state": {"method": "r²SCAN+rVV10", "program": "dft", "energy_above_hull_meV_per_atom": 77, "magnetic_order": "none"}, "notes_on_the_results": {"notes": ["Electrons, whose edge lies at the zone-boundary point k = (0, 1, 0.5): 630 mₑ in the ab plane and 810 along c, with a harmonic mean of 680. Their density-of-states mass, with all bands and valleys, is 21.0 mₑ. At the edge's own wavevector, the next band lies 0.39 eV higher. Among the states within 0.1 eV of the edge, that vertical distance falls to about 0.33 eV.", "The gap of these bands, 0.93 eV, is well under HSE06's with spin–orbit coupling, 1.78, so their edges may be other states than the real ones, or have other shapes.", "The remaining notes are on the crystal's structure and ground state.", "At its size, the gap in r²SCAN+rVV10 is typically 20 to 40% too narrow, by our tests, and can be under half the real one."], "on_the_method": {"known_error": "We have no test on bands as narrow as its electrons' and holes', whose masses depend strongly on the functional, and whose real carriers often hop as small polarons."}}, "run_times": {"this_property": ["r²SCAN+rVV10 single point with band energies, 6 runs (19 atoms, 54 k-points): from 8 s (bands at 1 k-point) to 64 s (bands at 320 k-points) on 16 vCPUs, summing to 3.4 min.", "BoltzTraP2, band interpolation and Boltzmann transport (19 atoms, 10 bands, 438 irreducible k-points): 6 s on 4 vCPUs (AMD EPYC).", "Together these used 54 vCPU-minutes."]}}